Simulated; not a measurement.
{"formula": "BaAt2·2H2O", "space_group": "C2/c", "property": "effective masses", "method": {"name": "r²SCAN without spin–orbit coupling or phonons, as the bare bands' conductivity masses, averaged over each edge's carriers at 300 K", "program": "The DFT code and BoltzTraP2 26.3.1", "known_error": "Without spin–orbit coupling, masses in compounds of Tl, Pb, Bi, Po or At can be far off, and in our tests on two lead chalcogenides were about four times the measured ones or more."}, "notes": ["A carrier's mass is the harmonic mean over directions.", "The distance to the next band is the least at one k-point, among the states within 0.1 eV of the edge.", "Spin–orbit coupling on its heavy atoms can change the masses markedly.", "Coordinates of k are in the reciprocal axes of the conventional cell.", "The remaining notes are on the crystal's structure and ground state.", "Nearly all the compounds of At from which the hull is built are copies of like elements' compounds, so a missing competing phase is likelier than usual.", "Spin–orbit coupling, left out unless a result names it, is strong in At. In our r²SCAN tests it raised four astatides' formation energies by 0.2 eV per At atom, lowered KAtF₄'s by as much, and narrowed the astatides' gaps by up to 0.9 eV.", "The gap in r²SCAN is typically 20 to 30% too narrow, by our tests.", "With spin–orbit coupling a gap in r²SCAN is usually too narrow, so it needn't be nearer the real one than the gap without."], "structure": {"cell": {"a": 11.407, "b": 7.793, "c": 8.778, "beta": 112.58}, "sites": [["Ba", "4e", 0, 0.0939, 0.25], ["O", "8f", 0.0058, 0.2111, 0.9435], ["H", "8f", 0.0792, 0.2828, 0.9559], ["H", "8f", 0.0668, 0.2839, 0.618], ["At", "8f", 0.2084, 0.4816, 0.3484]], "relaxed_in": "r²SCAN", "starting_structure": "a guess, made by putting other elements into another crystal's structure, with its cell estimated from like compounds, by learned potentials and a fit to DFT's volumes"}, "values": {"electron_mass_mₑ": 0.25, "electron_masses_by_direction_mₑ": {"at 3° from c": 0.23, "along b": 0.24, "at 3° from the normal to the bc plane": 0.27}, "electron_density_of_states_mass_mₑ": 0.24, "effective_density_of_conduction_states_at_300_K_per_cm3": 3e+18, "conduction_bottom_at": "Γ", "distance_to_the_next_conduction_band_eV": 1.27, "hole_mass_mₑ": 0.9, "hole_masses_by_direction_mₑ": {"along c": 0.35, "along b": 2.2, "normal to the bc plane": 23}, "hole_density_of_states_mass_mₑ": 2.7, "effective_density_of_valence_states_at_300_K_per_cm3": 1.1e+20, "valence_top_at": "near k = (0.68, 0, 0)", "distance_to_the_next_valence_band_eV": 0.24}, "ground_state": {"method": "r²SCAN", "program": "dft", "energy_above_hull_meV_per_atom": 0, "magnetic_order": "none"}, "notes_on_the_results": {"notes": ["The valence band comes within 0.02 eV of its top at the zone-boundary point k = (1, 0, 0) too."]}, "run_times": {"this_property": ["r²SCAN single point with band energies, 6 runs (18 atoms, 30 k-points): from 14 s (bands at 44 k-points) to 55 s (bands at 320 k-points) on 16 vCPUs, summing to 3.5 min.", "r²SCAN single point with band energies (18 atoms, 30 k-points, bands at 1 k-point): 20 s on 4 vCPUs (Intel Xeon).", "BoltzTraP2, band interpolation and Boltzmann transport (18 atoms, 4 bands, 805 irreducible k-points): 24 s on 4 vCPUs (AMD EPYC).", "Together these used 59 vCPU-minutes."]}}